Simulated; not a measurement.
{"formula": "GaP2O6F", "space_group": "C2/c", "property": "spin–orbit splittings at the band edges", "method": {"name": "r²SCAN with spin–orbit coupling", "program": "dft", "known_error": "In our tests on 11 semiconductors with no atom heavier than tellurium, r²SCAN's split-off energies were typically 5% under the measured ones (in Carrier and Wei, arXiv:cond-mat/0403409), while its gaps are usually too narrow, and its spin splittings have had only one test against measurement (Sakano et al., arXiv:1205.3005)."}, "notes": ["The bands, and so the gap, were made self-consistent with spin–orbit coupling, with no atom moved.", "The crystal has an inversion, which with time reversal keeps every level twofold, so no band's spins are split.", "Coordinates of k are in the reciprocal axes of the conventional cell.", "The remaining notes are on the crystal's structure and ground state.", "The gap in r²SCAN is typically 20 to 30% too narrow, by our tests."], "values": {"r²SCAN_gap_without_the_coupling_eV": 5.64, "r²SCAN_gap_with_the_coupling_eV": 5.64, "valence_top_at": "zone-boundary point k = (0, 1, 0)", "conduction_bottom_at": "Γ", "valence_spin_splitting_meV": 0, "valence_spin_splitting_coefficient_α_eV_Å": 0, "conduction_spin_splitting_meV": 0, "conduction_spin_splitting_coefficient_α_eV_Å": 0}, "structure": {"cell": {"a": 10.956, "b": 11.875, "c": 4.208, "beta": 111.11}, "sites": [["Ga", "4e", 0, 0.2237, 0.25], ["P", "8f", 0.2322, 0.4203, 0.5541], ["O", "8f", 0.1279, 0.1073, 0.369], ["O", "8f", 0.1324, 0.3369, 0.3649], ["O", "8f", 0.2045, 0.4575, 0.8809], ["F", "4e", 0, 0.774, 0.25]], "relaxed_in": "r²SCAN", "starting_structure": "a calculated one from the Alexandria database"}, "ground_state": {"method": "r²SCAN", "program": "dft", "energy_above_hull_meV_per_atom": 73, "magnetic_order": "none"}, "notes_on_the_results": {"notes": ["Without the coupling, neither edge is a threefold level that lies clear of the other bands, so no split-off energy is given."]}, "run_times": {"this_property": ["r²SCAN+SOC single point with band energies (20 atoms, 36 k-points, with a search for the band edges over many further k-points): 21 s on 16 vCPUs (AMD EPYC)."]}}